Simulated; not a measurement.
{"formula": "Y2Pd5Au", "space_group": "I4/mmm", "property": "electric field gradients and quadrupole couplings", "method": {"name": "r²SCAN", "program": "our DFT code", "known_error": "These runs use's own PAW data, which differ from the ground state's."}, "notes": ["The gradients are for atoms at rest. Vzz is the tensor's principal value of largest size. A coupling is the size of eQVzz/h, for the isotope's tabulated quadrupole moment Q (Stone, IAEA, INDC(NDS)-0833, 2021). A site's number counts its element's sites in the structure's order.", "Spin–orbit coupling is left out, which can move the gradients at and beside Au. In our tests it moved some heavy elements' by next to nothing, and Bi's in Bi₂Se₃ by over half.", "The remaining notes are on the crystal's structure and ground state.", "The crystal lies 7 meV per atom above another structure of this formula, one from Alexandria in space group Pbam."], "caution": "Some of these results are doubtful; see the notes after them.", "structure": {"cell": {"a": 5.883, "c": 8.064}, "sites": [["Y", "4c", 0, 0.5, 0], ["Pd", "2a", 0, 0, 0], ["Pd", "8f", 0.25, 0.25, 0.25], ["Au", "2b", 0, 0, 0.5]], "relaxed_in": "r²SCAN", "starting_structure": "a calculated one from the Open Quantum Materials Database"}, "values": {"sites": {"Y": {"Vzz_1e21_V_per_m2": -0.57, "asymmetry": 0.25}, "Pd1": {"Vzz_1e21_V_per_m2": -9.3, "asymmetry": 0.0, "isotope": "105Pd", "quadrupole_coupling_size_MHz": 148, "highest_NQR_line_MHz": 44.5}, "Pd2": {"Vzz_1e21_V_per_m2": -9.77, "asymmetry": 0.01, "isotope": "105Pd", "quadrupole_coupling_size_MHz": 156, "highest_NQR_line_MHz": 46.8}, "Au": {"Vzz_1e21_V_per_m2": -18.8, "asymmetry": 0.0, "Vzz_axis": "along c", "isotope": "197Au", "quadrupole_coupling_size_MHz": 248, "highest_NQR_line_MHz": 124}}}, "ground_state": {"method": "r²SCAN", "program": "our DFT code", "energy_above_hull_meV_per_atom": 7, "magnetic_order": "none"}, "notes_on_the_results": {"notes": ["By Löwdin's projections in our DFT code, Au's d orbitals hold 9.62 electrons, and dxy + dx²−y² − (dxz + dyz)/2 − dz² is −0.03, with z along the axis of Vzz. These counts move charge from anions to cations, so they compare only between sites with like neighbours, and to about 0.03 electron. A positive imbalance makes Vzz more positive, but uneven p orbitals, which aren't counted, often outweigh it.", "The gradient at Pd1 and Pd2 is what is left of large parts that cancel. In our repeats of gradients over 0.3 × 10²¹ V/m² that passed our other checks, our DFT code's and VASP's sizes differed by over a quarter at 3 of 36 sites of Pd.", "The gradient at Au is less sure than the known error says. Those of linear gold(I) were 11 to 38% too small, and those of square-planar gold(III) up to 1.9 mm/s off, most of all where the measured one is near zero.", "At Y, Pd1 and Pd2, a coarser mesh of k-points may change the gradient by up to a quarter, or by 0.04 × 10²¹ V/m² where it is small."]}, "run_times": {"this_property": ["Our DFT code, r²SCAN single point with electric field gradients (8 atoms, 14×14×14 k-mesh): 76 s on 4 vCPUs (Intel Xeon).", "Our DFT code, r²SCAN single point with electric field gradients on a coarser k-mesh as a check (8 atoms, 11×11×11 k-mesh): 44 s on 4 vCPUs (Intel Xeon).", "Our DFT code, r²SCAN single point (8 atoms, 600 k-points): 19 s on 4 vCPUs (AMD EPYC).", "Together these used 9.3 vCPU-minutes."]}}